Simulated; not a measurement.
{"formula": "Hf2NiAl8", "space_group": "P4/mmm", "property": "optical response and colour of a metal", "method": {"name": "r²SCAN", "program": "dft", "known_error": "In our tests on 21 metals, its reflectance near 633 nm missed the measured one by 4 percentage points in the median, but by 19 to 28 in copper, TiN and AuAl₂, and in an earlier test by 38 in VN."}, "notes": ["The spectrum is that of independent particles, without local fields or spin–orbit coupling. The free electrons' damping isn't calculated, but taken as 0.1 eV. The transitions between bands are smeared by 0.1 eV, and their lifetimes, which would smooth peaks and dips, are left out.", "A reflectance is a flat surface's at normal incidence, and the colour is that of its mirror reflection in daylight. They and ε are means over polarisations. The film is free-standing and has that mean ε, and the sunlight is AM1.5G. The sphere is far smaller than the wavelength, and a value for a range is a mean over photon energy.", "The lowest plasmon is taken as the first energy at which ε₁ rises through zero with an ε₂ under 2, or under 5 if that zero is sharp. The strongest peak of energy loss can lie far higher. Over 8 eV ε₁ often grazes zero, so the plasmon can be many eV wide, and another zero could have counted. Its energy hasn't been tested against measurement."], "structure": {"cell": {"a": 4.08, "c": 10.712}, "sites": [["Hf", "2g", 0, 0, 0.3144], ["Ni", "1a", 0, 0, 0], ["Al", "2e", 0, 0.5, 0.5], ["Al", "2h", 0.5, 0.5, 0.3075], ["Al", "4i", 0, 0.5, 0.1231]], "relaxed_in": "r²SCAN", "starting_structure": "a calculated one from the Alexandria database"}, "values": {"unscreened_plasma_energy_of_free_electrons_eV": 4.71, "least_unscreened_plasma_energy_over_polarisations_eV": 3.33, "polarisation_of_plasmon_and_onset": "across c", "lowest_plasmon_eV": 16.91, "interband_onset_eV": null, "reflectance_percent": {"450 nm": 53, "550 nm": 51, "633 nm": 51, "650 nm": 51}, "permittivity_at_633_nm": {"ε1": 0.82, "ε2": 18}, "interband_ε2": {"0.5 eV": 88, "0.75 eV": 51, "1 eV": 34, "1.25 eV": 31, "1.5 eV": 25, "2 eV": 18, "3 eV": 17, "5 eV": 12}, "colour_CIELAB": {"L*": 77, "a*": 1, "b*": -1, "C*": 2}, "sunlight_absorbed_by_an_opaque_piece_percent": 38, "daylight_through_a_10_nm_film_percent": 24, "width_of_hyperbolic_range_eV": 0.0, "absorption_of_a_small_sphere_in_water_um2_per_um3": {"400 to 700 nm": 14, "700 to 1350 nm": 5.3}, "mean_interband_ε2_from_800_to_2500_nm": 42}, "ground_state": {"method": "r²SCAN", "program": "dft", "energy_above_hull_meV_per_atom": 26, "magnetic_order": "none"}, "notes_on_the_results": {"notes": ["The free electrons' plasma energy is 4.71 eV (5.3 across c and 3.3 along c). The plasmon is given for light polarised across c, where the crystal conducts best. That polarisation's ε₁ first rises through zero at 1.85 eV, but with an ε₂ of 14 that is too damped to count as a plasmon. The lowest zero that is sharp, or has little loss, is the plasmon at 16.91 eV.", "For light polarised across c, the ε₂ of the transitions between bands is already over 1 at 0.3 eV, the lowest energy that is looked at, so no onset is given. A clear window, in which it stays under 1 just above the plasmon, is looked for only where the plasmon lies under 5 eV.", "At 633 nm, by axis, ε is 2.0 + 16i across c and −1.6 + 21i along c. Depending on the polarisation, it reflects 48% across c and 56% along c, a contrast of 8 points.", "The absorption of a small sphere of it in water has no strong, clear peak between 0.5 and 5 eV, but rises to 45 μm² per μm³ by 5 eV. The sphere's plasmon needs ε₁ near −3.5 and a small ε₂.", "From 0.69 eV to 1.29 eV, ε₁ is negative for one polarisation and positive for another, and that is the widest of several such stretches. But to count as hyperbolic it has to be larger in size than ε₂ in both, and no such range is 0.05 eV wide. Within that stretch it comes nearest at 0.88 eV, where ε is −48 + 38i across c and 11 + 49i along c."]}, "run_times": {"this_property": ["r²SCAN single point with independent-particle optics (11 atoms, 324 k-points, 69 empty bands, k·p interpolation between the k-points): 12 min on 4 vCPUs (AMD EPYC)."]}}